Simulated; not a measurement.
{"formula": "CuAuIn2S4", "space_group": "Fmm2", "property": "point defect", "of": {"defect": "In on Cu's site"}, "method": {"name": "r²SCAN supercell at one k-point, searched from several starting structures in PBEsol, corrected for its size, and set against HSE06's band edges", "program": "VASP 6.6.1, with our DFT code for the band edges and the permittivity, and pydefect 0.10.1 for the correction"}, "notes": ["Charges from +2 to 0 were calculated, in a supercell of 48 atoms whose images lie 10.6 Å apart. There, at one mean-value k-point, away from Γ, VASP relaxed twelve defect structures with PBEsol, and then, with r²SCAN, the best at each charge that the defect held. A relaxation stops, often at its first step in the second functional, once it is predicted to gain under 4 meV more in the first or 8 meV in the second, and that gain is counted. One that runs out of steps may have up to 50 meV left. The size correction (after Kumagai and Oba) uses a static permittivity of 10.2 to 12.8 by axis.", "Only the nearest neighbours are listed, so longer bonds may be left out.", "The remaining notes are on the crystal's structure and ground state.", "r²SCAN puts Cu's and Ag's filled d levels too high, so such a compound's gap is typically 0.6 to 1.1 eV too narrow, and can close."], "caution": "Some of these results are doubtful; see the notes after them.", "values": {"host_band_gap_eV": 1.75, "stable_charges": [2, 1, 0], "further_charges_may_be_stable": true, "transition_levels": [{"charges": "+2/+1", "above_valence_band_eV": 1.66, "below_conduction_band_eV": 0.1, "kind": "shallow donor"}, {"charges": "+1/0", "above_valence_band_eV": 1.7, "below_conduction_band_eV": 0.06}], "formation_energy_with_fermi_level_at_valence_band_top_eV": {"+2": -1.09, "+1": 0.56, "0": 2.26}, "formation_energy_with_fermi_level_in_mid_gap_eV": 0.66, "growth_for_these_energies": {"favours_the_defect": "most", "chemical_potentials_from_elements_at_0_K_eV": {"In": -1.36, "Cu": -0.42}, "in_equilibrium_with": ["the phases into which the crystal would decompose, in its place", "elemental Au", "solid AuInS₂ from OQMD", "solid CuInS₂ from the Materials Project", "solid CuIn₅S₈ from the Materials Project"]}, "opposite_growth": {"chemical_potentials_from_elements_at_0_K_eV": {"In": -1.71, "Cu": -0.51}, "in_equilibrium_with": ["the phases into which the crystal would decompose, in its place", "solid AuInS₂ from OQMD", "solid CuInS₂ from the Materials Project", "solid AuS from our own calculations"], "adds_to_formation_energy_eV": 0.27}}, "structure": {"cell": {"a": 7.994, "b": 7.987, "c": 11.441}, "sites": [["Cu", "4a", 0, 0, 0], ["Au", "4a", 0, 0, 0.4008], ["In", "8b", 0.25, 0.25, 0.2263], ["S", "8c", 0, 0.2469, 0.0972], ["S", "8d", 0.2151, 0, 0.8612]], "relaxed_in": "r²SCAN", "starting_structure": "a calculated one from the Alexandria database"}, "ground_state": {"method": "r²SCAN", "program": "our DFT code", "energy_above_hull_meV_per_atom": 51, "magnetic_order": "none"}, "notes_on_the_results": {"notes": ["Aligned by the mean electrostatic potential, HSE06's valence-band top lies 0.65 eV below r²SCAN's, and its conduction-band bottom 0.12 eV above r²SCAN's, whose gap is 0.98 eV with the supercell's settings. These values leave out spin–orbit coupling, which hardly changes the ground state's gap. Unless it is said below, a deep level stays put while those edges move, so its depth changes by that edge's shift.", "The level (+2/+1) is shallow: no deeper state of its electron was found by a search that began in PBEsol, and a hydrogen-like model with a calculated band mass of 0.24 free-electron masses binds it by roughly 0.096 eV.", "At a charge of +2, it has 4 S at 2.49 Å, where Cu had 4 S at 2.26 to 2.34 Å, and 2 Au atoms have moved 1.7 Å off their sites. At a charge of 0, it has 3 S at 2.63 to 2.66 Å and 2 In at 3.01 to 3.05 Å, where Cu had 4 S at 2.26 to 2.34 Å (of which 1 S is now 3.29 Å away), and lies 1.1 Å off the site.", "These energies put the crystal 51 meV per atom above its competing phases of other formulas, so it is taken as level with them, which narrows the chemical potentials' range or fixes them.", "No run was made at a negative charge, since the search stops where PBEsol shows no level of the defect's own for more electrons, so such a state isn't ruled out.", "With the Fermi level less than 0.55 eV above the valence-band top its energy is below zero, so it would form until it had pushed the Fermi level back. No growth is in equilibrium with so unstable a crystal. Its own atoms' chemical potentials are on average 0.05 eV higher than those that are used, and one element's may be many times that, which would shift the formation energies, but not the levels."], "on_the_method": {"known_error": "This sort of defect wasn't checked systematically, but donors' levels deeper than 0.1 eV were 0.4 eV from measured ones on average, and anion vacancies' 0.6 eV; formation energies were 0.5 eV off for Schottky and Frenkel pairs, nearly all in halides, and a like calculation of neutral oxygen vacancies was 0.8 eV off."}}, "run_times": {"this_property": ["Our DFT code, r²SCAN single point (8 atoms, 4×4×4 k-mesh): 11 s on 4 vCPUs (Intel Xeon).", "Our DFT code, HSE06 single point with band energies (8 atoms, 75 k-points, bands at 1 k-point): 56 s on 16 vCPUs (Intel Xeon).", "Our DFT code, r²SCAN single point with band energies (8 atoms, 5×5×5 k-mesh, bands at 4 k-points): 10 s on 4 vCPUs (Intel Xeon).", "Our DFT code, r²SCAN DFPT Γ-point phonons, permittivity and Born charges with their ground state (8 atoms, 128 k-points, 432-point k-mesh for the density and further k-points of its own for the field's response): 2.1 min on 16 vCPUs (Intel Xeon).", "pydefect, finite-size charge corrections, 12 runs: 2 to 3 s each on 4 vCPUs (AMD EPYC), summing to 34 s.", "Its runs, timed or not, include those on the perfect crystal, and any on an element, but not those behind its hull of competing phases."]}}